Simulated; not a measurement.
{"material": "amorphous In₂O₃", "defect": "interstitial F", "method": "These results are calculated by density functional theory, in the hybrid HSE06 unless a key names another functional. The film is modelled by 6 periodic cells, with no surface, which were chosen from 8 for a low energy and a wide gap. First the learned potential PET-MAD-S 1.6 quenched them from the melt at about 60 K/ps, with springs to keep hot anions from pairing. r²SCAN then aged each by keeping whichever of over 100 local disturbances lowered it, and r²SCAN+rVV10 relaxed it to zero stress. Plain r²SCAN then relaxed its atoms once more. Each site is a random hollow of a cell. The film only relaxes about the defect, and isn't melted or annealed with it, so an impurity that was there during growth may be bonded otherwise. The search can move the defect by a bond or more, and to another place at each charge. Our plane-wave PAW DFT code relaxed each charge at fixed volume and spin, first in r²SCAN (500 eV) from distorted starts and from the neighbouring charges' structures, and then in HSE06 (450 eV) from the best of those, at the k-point (¼, ¼, ¼), with Γ too for the band edges. Spin–orbit coupling and zero-point motion are left out. Charged cells have Kumagai and Oba's correction, and vertical levels that of Gake et al., both in our own code, with the film's dielectric constants from perturbation theory in r²SCAN, at Γ in one to three of its cells.", "known_error": "In our tests, mostly on vacancies, H and main-group guests in oxides and nitrides, a site's thermodynamic level in HSE06 moved by 0.05 eV in VASP at the same structures (root mean square), by 0.2 in a cell four times as large, and by 0.2 with 60% more starts, which moved a mean of six sites by 0.1. Most hardly moved, and a few by 1 eV or more. Those starts moved HSE06's vertical levels by 0.4 eV, and formation energies in both HSE06 and r²SCAN by 0.2, apart from two sites in Si₃N₄. Where we compared them, HSE06's gaps of such cells lay from about 1.5 eV under measured ones (SiO₂ and AlN) to about 1 over (Nb₂O₅), so whether a level near an edge is in a real film's gap isn't settled.", "check_against_measurements": "In HSE06, eleven vertical levels in amorphous oxides were 0.9 eV from measured absorption, photoemission and detrapping energies (root mean square), which misses our bar of 0.6, though an absorption also has the attraction that these leave out. The error in a change was 1.2 eV, against 2.1 for predicting none. HSE06's thermodynamic levels in two silicate glasses failed against redox potentials in melts: under 80% of pairs were in order, and changes were worse than predicting none. A melt compensates each charge and these cells don't, and the errors follow the defect's charge, by about 1 eV for each unit.", "definitions": "A level is the Fermi level at which two relaxed charges are equal in energy, whatever barrier lies between them. A vertical level keeps the atoms of its first charge, and has no attraction between electron and hole. Each method's edges are its own highest filled and lowest empty levels of the same cell with nothing added. They can be tail states, and they and the film's own traps can lie on the miscoordinated atoms that a fast quench leaves. U is the level at which a charge gains an electron less that at which it loses one. It is given only at sites where every carrier is on or beside the defect, so its mean needn't be the difference of the mean levels. A carrier counts as spread if under about half of it lies in a sphere of 15 atoms' volume. So small a cell can't hold a shallow, hydrogen-like state. A state with no unpaired electron is spin-restricted. Each method has its own state of each charge, which is the lowest that it found, except that one with a spread carrier has to be 0.7 eV lower to count, and one with a carrier trapped elsewhere 0.5 eV. Charges that weren't tried can be lower, as the film itself can trap further carriers. A bond is any contact within 0.45 Å of the covalent radii's sum that no third atom bridges at over 80°. Formation energies have the Fermi level at the method's own valence edge, and exchange atoms with F₂ molecules. They leave out what the glass itself gained, where undoing the defect shows a gain.", "charges_tried": ["0", "−1"], "sites": 6, "levels": [{"charges": "0/−1", "above_valence_edge_in_hse06_ev": {"mean": 1.05, "standard_deviation": 0.26, "sites": 6}, "below_conduction_edge_in_hse06_ev": {"mean": 1.08, "standard_deviation": 0.23, "sites": 6}, "above_valence_edge_by_site_in_hse06_ev": [1.21, 0.76, 0.84, 1.27, 1.36, 0.83], "above_valence_edge_where_all_carriers_are_on_or_beside_the_defect_in_hse06_ev": {"mean": 0.91, "standard_deviation": 0.21, "sites": 4}, "above_valence_edge_in_r2scan_ev": {"mean": 0.36, "standard_deviation": 0.3, "sites": 6}, "notes_on_hse06": ["At 4 of the 6 sites the spin changes on the atoms beside the F, and hardly on the F itself.", "At 2 of the 6 sites a carrier lies mainly on the film's atoms beyond the defect's first neighbours at charge 0, in a trap that the film has anyway or that the defect made."]}], "vertical_levels": [{"from_charge": "0", "to_charge": "−1", "above_valence_edge_in_hse06_ev": {"mean": 2.79, "standard_deviation": 0.27, "sites": 4}, "below_conduction_edge_in_hse06_ev": {"mean": -0.69, "standard_deviation": 0.15, "sites": 4}, "above_valence_edge_by_site_in_hse06_ev": [2.87, 2.81, 3.05, null, null, 2.41], "notes_on_hse06": ["At 4 of the 6 sites it lies within the conduction band.", "At 2 of the 6 sites there is no value, as a carrier lay away from the defect, the orbital nearest the gap wasn't the defect's, the changed state wasn't found on it, or a calculation failed. The mean leaves such sites out."]}], "states_in_hse06": [{"charge": "0", "sites_by_where_its_carriers_lie": {"on or beside the defect": 4, "some trapped elsewhere in the film": 2}, "sites_where_it_is_the_lowest_of_the_charges_tried_somewhere_in_the_gap": 6, "sites_by_unpaired_electrons": {"1": 6}, "sites_by_element_with_most_spin": {"O": 6}, "the_guests_spin_and_bonds_are_of": "the 4 of these sites with no carrier elsewhere", "spin_on_the_added_F_where_the_state_has_unpaired_electrons": {"mean": 0.06, "standard_deviation": 0.04, "sites": 4}, "bonds_of_the_added_F": {"In": {"mean_number": 2.2, "mean_length_angstrom": 2.21}}, "formation_energy_in_hse06_ev": {"mean": -0.81, "standard_deviation": 0.63, "sites": 6}, "formation_energy_in_r2scan_ev": {"mean": -1.18, "standard_deviation": 0.65, "sites": 6}}, {"charge": "−1", "sites_where_it_is_the_lowest_of_the_charges_tried_somewhere_in_the_gap": 6, "sites_by_unpaired_electrons": {"0": 6}, "bonds_of_the_added_F": {"In": {"mean_number": 2.2, "mean_length_angstrom": 2.22}}, "formation_energy_in_hse06_ev": {"mean": 0.23, "standard_deviation": 0.58, "sites": 6}, "formation_energy_in_r2scan_ev": {"mean": -0.82, "standard_deviation": 0.57, "sites": 6}}], "film": {"cells": 6, "atoms_in_a_cell": {"In": 42, "O": 63}, "atoms_of_all_its_cells_by_number_of_bonds_in_r2scan": {"In": {"4": 3, "5": 90, "6": 153, "7": 6}, "O": {"3": 90, "4": 288}}, "density_in_r2scan_rvv10_g_per_cm3": 7.04, "static_dielectric_constant_in_r2scan": 15.31, "electronic_dielectric_constant_in_r2scan": 4.63, "gap_in_hse06_ev": 2.12, "gap_in_r2scan_ev": 1.12, "cells_found_to_trap_one_hole_stably_with_nothing_added_in_hse06": "6 of 6", "level_of_that_hole_above_valence_edge_in_hse06_ev": {"mean": 0.68, "standard_deviation": 0.09, "sites": 6}, "cells_found_to_trap_one_electron_stably_with_nothing_added_in_hse06": "0 of 6"}, "run_times": ["a batch of r²SCAN relaxations in our DFT code, 71 runs (105 to 106 atoms): 16 to 1,479 s each on 16 vCPUs (AMD EPYC).", "a batch of r²SCAN single points in our DFT code, 6 runs (105 atoms): 11 to 14 s each on 16 vCPUs (AMD EPYC).", "a batch of HSE06 relaxations in our DFT code, 27 runs (2 to 106 atoms): 12 to 1,737 s each on 16 vCPUs (AMD EPYC, Intel Xeon).", "a batch of HSE06 single points in our DFT code, 10 runs (105 to 106 atoms): 35 to 119 s each on 16 vCPUs (AMD EPYC)."]}